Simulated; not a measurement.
{"material": "amorphous Si₈₇N₁₃ at 2.238 g/cm³", "family": "covalent amorphous films", "design": {"base": "Si", "second": "N", "second_percent": 13, "third": null, "third_percent": 0, "fourth": null, "fourth_percent": 0, "packing": 92}, "nominal_atomic_percent": {"N": 13.0, "Si": 87.0}, "method": "One cell of this glass, which learned potentials quenched from the melt and DFT then relaxed. One cell's values scatter about the glass's. Springs hindered gas molecules from forming while it was hot, and where there is Si they also hinder any O from bonding to C or H. The density is an input. So fast a quench leaves far more dangling bonds than a real film has, and the composition may really crystallise or unmix. VASP then calculated the cells in r²SCAN+rVV10 at one k-point, without spin. A cell counts as relaxed if no force is over 0.15 eV/Å. A learned potential proposes how the ions follow a strain or a field, and directions in which it slides are pinned. That can leave one cell's modulus a fifth too high. The moduli are Voigt's averages, an upper bound. Neighbours are counted within 0.4 Å of the sum of their covalent radii but not across four-membered rings, and their means are over the atoms other than hydrogen. The mean bond length averages each kind of bond's median, and leaves out bonds to hydrogen. The formation energy is from the elements' crystals and molecules, whose runs had their own cutoff and k-meshes, with no correction. The electrons' responses are plain r²SCAN's. The spectrum is of independent electrons on a finer mesh, with the empty bands raised by HSE06's shift. The index is at 633 nm, from ε∞ in a finite field, with that spectrum's dispersion. A defect's absorption can pull a cell's index below √ε∞.", "check_against_measurements": {"summary": "Against measurements on deposited films, at their measured densities, this method's mean error, and its root-mean-square error in a change, were: Young's modulus 15% high and 31% (9 cases, and 4 with no value); index 31% high and 76% (10 cases, and 7 with no value); dielectric constant κ 4% low and 23% (13 cases, and 1 with no value). Over amorphous materials of all sorts, they were 1% high and 2% for 50 bond lengths, and 1% high and 13% for 53 coordination numbers. The index did no better than predicting no change. No formation energy or thermal conductivity was compared.", "properties": {"Young's modulus": {"bar": "missed, with an error in a change of 31%, against a bar of 22% and 143% for predicting no change", "least_change_taken_as_resolved": "37%"}, "dielectric constant κ": {"bar": "missed, with an error in a change of 23%, against a bar of 15% and 40% for predicting no change", "least_change_taken_as_resolved": "27%"}, "mean bond length": {"bar": "missed, with an error in a change of 2.7% among films, against a bar of 2% and 22% for predicting no change", "least_change_taken_as_resolved": "4%"}, "mean coordination number": {"bar": "missed, with an error in a change of 13% (15% among films), against a bar of 10% and 69% for predicting no change", "least_change_taken_as_resolved": "17%"}}, "failed": {"refractive index": "an error in a change of 76%, against a bar of 3.5% and 18% for predicting no change"}}, "atoms_in_the_cell": {"N": 14, "Si": 89}, "density_g_per_cm3": 2.238, "youngs_modulus_gpa": 119.748, "mean_coordination": 3.786, "mean_bond_length_angstrom": 2.26, "formation_energy_ev_per_atom": 0.034, "pressure_gpa": -4.97, "bulk_modulus_gpa": 64.893, "shear_modulus_gpa": 50.211, "failures": [], "structure_from_the_learned_potential": {"cubic_cell_side_angstrom": 12.599, "positions_angstrom": {"N": [[7.586, 2.054, 7.609], [12.489, 7.995, 12.11], [0.624, 10.649, 11.727], [2.212, 9.181, 0.885], [5.044, 7.718, 4.172], [6.632, 9.255, 2.425], [7.402, 6.638, 5.071], [9.037, 8.475, 3.594], [7.837, 12.251, 10.196], [6.988, 9.431, 5.267], [4.899, 10.364, 0.697], [7.183, 6.574, 2.322], [9.745, 2.422, 5.834], [4.577, 7.499, 1.351]], "Si": [[5.103, 2.866, 9.839], [12.077, 12.597, 6.377], [7.142, 2.67, 3.448], [7.057, 8.459, 11.396], [7.75, 9.676, 3.708], [1.441, 3.975, 11.273], [5.409, 9.264, 9.909], [6.235, 7.877, 5.472], [4.864, 5.17, 10.248], [10.988, 10.62, 5.631], [3.458, 8.466, 4.515], [10.566, 5.527, 10.78], [10.475, 11.071, 1.823], [2.505, 12.474, 9.242], [5.849, 11.614, 7.673], [8.444, 11.596, 0.608], [10.335, 1.928, 1.296], [3.541, 11.305, 7.359], [4.365, 5.875, 7.959], [8.465, 5.076, 9.754], [1.49, 2.297, 0.374], [1.564, 5.872, 2.038], [0.493, 3.138, 4.679], [1.974, 5.722, 7.824], [3.728, 1.309, 0.561], [1.269, 3.761, 8.94], [6.894, 6.089, 11.266], [8.389, 1.324, 10.527], [10.509, 9.425, 3.555], [5.063, 1.145, 4.823], [4.36, 0.741, 10.794], [1.494, 7.02, 4.108], [10.284, 0.467, 3.109], [8.274, 1.495, 0.267], [3.129, 10.757, 3.539], [3.163, 8.241, 10.737], [4.519, 11.77, 1.79], [6.125, 11.768, 9.966], [9.004, 11.845, 6.19], [8.889, 8.546, 8.054], [8.398, 6.82, 3.63], [8.765, 3.588, 4.966], [3.0, 5.861, 11.455], [12.502, 8.387, 2.998], [0.448, 11.198, 10.058], [1.343, 10.097, 2.143], [1.414, 1.199, 5.762], [0.656, 5.455, 5.806], [8.317, 11.979, 3.92], [7.367, 2.885, 9.193], [1.917, 7.979, 8.559], [9.154, 11.319, 10.959], [11.231, 0.005, 10.518], [9.169, 9.005, 10.406], [6.637, 9.924, 0.799], [7.518, 10.145, 6.788], [4.956, 3.366, 4.074], [4.707, 3.531, 1.588], [2.171, 1.842, 7.893], [12.118, 0.988, 12.574], [5.814, 7.697, 2.561], [12.24, 7.092, 1.007], [5.254, 8.043, 7.681], [11.038, 4.078, 2.021], [3.185, 12.384, 5.274], [7.09, 3.365, 1.242], [6.157, 1.209, 6.947], [10.306, 5.713, 0.54], [1.282, 9.073, 12.006], [7.454, 5.203, 6.107], [10.447, 1.805, 9.325], [11.367, 7.851, 10.727], [8.915, 6.145, 7.696], [12.584, 11.38, 0.631], [11.147, 1.693, 5.05], [10.994, 6.313, 6.17], [11.843, 3.714, 10.083], [9.202, 1.472, 7.2], [5.188, 4.418, 6.31], [3.728, 5.883, 1.072], [11.035, 8.687, 7.031], [10.118, 5.247, 3.991], [7.78, 5.64, 0.915], [6.341, 0.336, 3.089], [3.885, 8.913, 0.488], [4.422, 2.592, 7.65], [12.46, 9.029, 8.931], [0.757, 3.667, 2.314], [3.277, 9.006, 6.899]]}}, "structure_relaxed_by_dft": {"cubic_cell_side_angstrom": 12.599, "positions_angstrom": {"N": [[7.569, 2.065, 7.624], [12.504, 7.982, 12.098], [0.634, 10.643, 11.725], [2.224, 9.186, 0.885], [5.052, 7.717, 4.17], [6.653, 9.249, 2.443], [7.398, 6.628, 5.067], [9.039, 8.469, 3.621], [7.853, 12.254, 10.204], [6.99, 9.42, 5.294], [4.928, 10.372, 0.724], [7.209, 6.576, 2.311], [9.741, 2.419, 5.852], [4.585, 7.503, 1.339]], "Si": [[5.08, 2.862, 9.826], [12.117, 12.577, 6.387], [7.133, 2.687, 3.43], [7.069, 8.467, 11.418], [7.757, 9.681, 3.741], [1.411, 3.962, 11.252], [5.408, 9.291, 9.949], [6.233, 7.862, 5.488], [4.85, 5.158, 10.252], [10.969, 10.617, 5.639], [3.463, 8.468, 4.498], [10.541, 5.545, 10.768], [10.496, 11.056, 1.838], [2.495, 12.472, 9.227], [5.846, 11.632, 7.686], [8.481, 11.595, 0.597], [10.345, 1.929, 1.307], [3.552, 11.299, 7.373], [4.358, 5.847, 7.955], [8.426, 5.088, 9.772], [1.474, 2.287, 0.364], [1.542, 5.856, 2.013], [0.511, 3.12, 4.659], [1.977, 5.705, 7.787], [3.713, 1.322, 0.547], [1.298, 3.751, 8.922], [6.871, 6.117, 11.278], [8.367, 1.347, 10.557], [10.514, 9.423, 3.588], [5.067, 1.149, 4.841], [4.356, 0.738, 10.767], [1.494, 7.01, 4.086], [10.312, 0.46, 3.129], [8.295, 1.504, 0.278], [3.152, 10.774, 3.543], [3.083, 8.223, 10.674], [4.558, 11.804, 1.807], [6.129, 11.78, 9.969], [9.011, 11.832, 6.243], [8.876, 8.536, 8.056], [8.415, 6.813, 3.637], [8.749, 3.556, 4.966], [2.979, 5.882, 11.42], [12.511, 8.424, 3.004], [0.45, 11.199, 10.049], [1.35, 10.123, 2.149], [1.419, 1.178, 5.721], [0.672, 5.43, 5.768], [8.343, 11.974, 3.96], [7.35, 2.896, 9.221], [1.871, 7.961, 8.498], [9.183, 11.317, 10.942], [11.241, 0.004, 10.507], [9.175, 9.009, 10.405], [6.674, 9.923, 0.822], [7.502, 10.142, 6.819], [4.926, 3.364, 4.064], [4.722, 3.57, 1.578], [2.162, 1.829, 7.858], [12.102, 0.984, 12.576], [5.835, 7.687, 2.559], [12.239, 7.112, 1.022], [5.246, 8.019, 7.705], [11.037, 4.084, 2.021], [3.206, 12.384, 5.286], [7.116, 3.38, 1.233], [6.138, 1.221, 6.957], [10.289, 5.72, 0.54], [1.3, 9.065, 11.99], [7.454, 5.178, 6.096], [10.427, 1.802, 9.345], [11.359, 7.864, 10.722], [8.867, 6.132, 7.708], [12.575, 11.379, 0.631], [11.153, 1.685, 5.07], [11.0, 6.283, 6.178], [11.824, 3.752, 10.022], [9.187, 1.475, 7.219], [5.183, 4.413, 6.285], [3.706, 5.894, 1.042], [11.017, 8.692, 7.022], [10.113, 5.219, 4.004], [7.793, 5.65, 0.894], [6.389, 0.354, 3.136], [3.899, 8.941, 0.546], [4.402, 2.592, 7.643], [12.449, 9.036, 8.92], [0.752, 3.645, 2.288], [3.283, 9.004, 6.895]]}}, "run_times": ["melt and quenches on learned NEPs in LAMMPS, and an anneal on PET-MAD-S 1.6, 6 runs (97 to 104 atoms): 3,651 to 6,243 s each on 4 vCPUs (AMD EPYC).", "r²SCAN+rVV10 relaxation in VASP, 6 runs (97 to 104 atoms): 438 to 868 s each on 16 vCPUs (AMD EPYC, Intel Xeon).", "r²SCAN response to a field in VASP, with no result, 2 runs: 102 to 119 s each on 16 vCPUs (AMD EPYC).", "r²SCAN+rVV10 elastic constants in VASP, 6 runs (97 to 104 atoms): 731 to 1,958 s each on 16 vCPUs (AMD EPYC, Intel Xeon).", "HSE06 levels in VASP, 4 runs (97 to 104 atoms): 106 to 220 s each on 16 vCPUs (AMD EPYC).", "r²SCAN optical spectrum in VASP, 4 runs (97 to 104 atoms): 486 to 1,185 s each on 16 vCPUs (AMD EPYC, Intel Xeon).", "r²SCAN response to a field in VASP, 2 runs (97 to 104 atoms): 1,059 to 2,690 s each on 16 vCPUs (AMD EPYC, Intel Xeon).", "r²SCAN+rVV10 force constants in VASP, 2 runs (97 to 104 atoms): 1,001 to 1,068 s each on 16 vCPUs (AMD EPYC)."]}